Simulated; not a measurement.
{"formula": "FePd8Au3", "space_group": "P-1", "property": "Mössbauer parameters", "of": {"nucleus": "197Au"}, "method": {"name": "r²SCAN", "program": "dft", "known_error": "Those of linear gold(I) were 11 to 38% too small, and those of square-planar gold(III) up to 1.9 mm/s off, most of all where the measured one is near zero. These runs use the DFT code's usual PAW data, as the ground state did."}, "notes": ["The hyperfine field rests on the calculated magnetic order, leaves out its orbital and dipolar parts, which can be as large, and isn't given as a value. It has hardly been tested at this nucleus, and may be several times off.", "Spin–orbit coupling is left out, which can move the gradients at and beside Au. In our tests it moved some heavy elements' by next to nothing, and Bi's in Bi₂Se₃ by over half.", "The gradients are those of the magnetic state, whose order, uneven filling of the orbitals or slight distortion can give a site a gradient or an asymmetry that the structure's symmetry forbids.", "The remaining notes are on the crystal's structure and ground state.", "r²SCAN puts the magnetic metals Cr, Fe and Co too low in energy beside many of their compounds, so one that has been made can seem unstable, most of all where that element is among its competing phases.", "r²SCAN can give a metal moments that are too large, or that the real one lacks, and can choose the wrong order."], "caution": "Some of these results are doubtful; see the notes after them.", "values": {"sites": {"Au1": {"isomer_shift_mm_per_s": null, "quadrupole_splitting_mm_per_s": 0.19, "Vzz_1e21_V_per_m2": 1.79, "asymmetry": 0.18, "Vzz_axis": "at 80° to its shortest bond (to Pd)", "contact_hyperfine_field_T": null}, "Au2": {"isomer_shift_mm_per_s": null, "quadrupole_splitting_mm_per_s": 0.55, "Vzz_1e21_V_per_m2": 5.09, "asymmetry": 0.27, "Vzz_axis": "along its bonds to Au and Fe", "contact_hyperfine_field_T": null}}}, "structure": {"cell": {"a": 4.824, "b": 4.837, "c": 8.362, "alpha": 90, "beta": 106.43, "gamma": 99}, "sites": [["Fe", "1a", 0, 0, 0], ["Pd", "2i", 0.0043, 0.0012, 0.6754], ["Pd", "2i", 0.0042, 0.4962, 0.8397], ["Pd", "2i", 0.4958, 0.7556, 0.0808], ["Pd", "2i", 0.4993, 0.7529, 0.4155], ["Au", "1g", 0, 0.5, 0.5], ["Au", "2i", 0.4909, 0.2503, 0.2457]], "relaxed_in": "r²SCAN", "starting_structure": "a calculated one from the Alexandria database"}, "ground_state": {"method": "r²SCAN", "program": "dft", "energy_above_hull_meV_per_atom": 21, "magnetic_order": "ferromagnetic"}, "notes_on_the_results": {"notes": ["The parameters are for atoms at rest. Velocities are for the γ ray of 77.3 keV. The splitting has the sign of eQVzz, for the ground level's tabulated quadrupole moment Q of +547 mb (Stone, IAEA, INDC(NDS)-0833, 2021). A site's number counts its element's sites in the structure's order.", "At Au1 the isomer shift comes out as +0.89 mm/s.", "At Au1, a coarser mesh of k-points changes the quadrupole splitting by 0.02 mm/s.", "At Au1 the calculation gives a contact hyperfine field of −22.0 T, counted as positive along the crystal's net spin moment.", "At Au2 the isomer shift comes out as +1.34 mm/s.", "At Au2 the calculation gives a contact hyperfine field of −26.0 T, counted as positive along the crystal's net spin moment.", "By Löwdin's projections in the DFT code, Au1's d orbitals hold 9.72 electrons, and dxy + dx²−y² − (dxz + dyz)/2 − dz² is −0.01, with z along the axis of Vzz; Au2's d orbitals hold 9.69 electrons, and dxy + dx²−y² − (dxz + dyz)/2 − dz² is +0.01, with z along the axis of Vzz. These counts move charge from anions to cations, so they compare only between sites with like neighbours, and to about 0.03 electron. A positive imbalance makes Vzz more positive, but uneven p orbitals, which aren't counted, often outweigh it.", "The isomer shift is against a source in Pt, from the density at the nucleus by a straight line that is fitted to the measured shifts of 12 sites. It misses those by nearly a fifth of their range, so the shift isn't given as a value."]}, "run_times": {"this_property": ["r²SCAN single point with electric field gradients (12 atoms, 1,040 k-points, spin-polarised): 4.5 min on 16 vCPUs (Intel Xeon).", "r²SCAN single point with electric field gradients on a coarser k-mesh as a check (12 atoms, 480 k-points, spin-polarised): 60 s on 16 vCPUs (Intel Xeon).", "r²SCAN single point (12 atoms, 560 k-points, spin-polarised): 2.6 min on 16 vCPUs (AMD EPYC).", "Together these used 2.2 vCPU-hours."]}}